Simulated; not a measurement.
{"formula": "Hf6AlP2", "space_group": "P-62m", "property": "orbital make-up of the electronic states", "method": {"name": "r²SCAN, with Löwdin's projections of the states", "program": "our DFT code", "known_error": "In our tests on 61 crystals, our DFT code and VASP agreed within 0.05 eV on a centre and 1 point on a share nine times in ten, but another choice of orbitals often changes a share by 10 to 60% of itself, and typically moves a centre by 0.1 eV, or by 0.3 for an early metal's d and 0.7 for a metal's p."}, "notes": ["Our DFT code projects the states on free atoms' orbitals, made orthogonal by Löwdin's method, and our own script averages over energy, so counts and shares are approximate.", "A shell's centre is the mean energy of the middle 80% of its filled states, over all its element's atoms, and its marks are the means around their 10% and 90% points. Its count includes its share of the bonds, so a formally empty shell has one too.", "Energies are from the Fermi level, and states are counted down to −17 eV. A shell may have gaps between its marks, so its centre is a mean and needn't be a level. Weight in a distant band can pull a mark far out, and the centre too.", "Densities of states are of both spins, and are converged to about 5%, except beside narrow peaks and in dips. Those at the Fermi level are averaged over about 0.1 eV, so beside a steep edge they take in its tail.", "The rest of the states lies in shells that aren't named, such as most elements' outer s, or in no orbital, as between the atoms. Most metals' empty p shells aren't projected on, so their neighbours' counts and shares take in part of that weight.", "These states are calculated without spin–orbit coupling, which would split Hf 5d."], "values": {"filled_shells": {"Hf 5d": {"electrons_per_atom": 3.1, "centre_eV": -2.01, "lower_mark_eV": -5.9, "upper_mark_eV": -0.5}, "Al 3p": {"electrons_per_atom": 2.4, "centre_eV": -2.43, "lower_mark_eV": -5.1, "upper_mark_eV": -0.8}, "P 3p": {"electrons_per_atom": 3.7, "centre_eV": -4.26, "lower_mark_eV": -5.8, "upper_mark_eV": -2.2}}, "states_at_the_fermi_level_per_eV_per_atom": 0.23, "mean_states_per_eV_per_atom_in_ranges_from_the_fermi_level": {"−1.5 to 0 eV": 0.92, "−0.3 to 0 eV": 0.3, "0 to 0.3 eV": 0.27, "0 to 1.5 eV": 0.57}, "shares_at_the_fermi_level_percent": {"Hf 5d": 89, "P 3p": 3, "Al 3p": 2, "the rest": 6}, "states_at_the_fermi_level_per_eV_per_atom_of_its_element": {"Hf 5d": 0.31, "Al 3p": 0.048, "P 3p": 0.032}}, "structure": {"cell": {"a": 7.138, "c": 3.804}, "sites": [["Hf", "3f", 0.412, 0, 0], ["Hf", "3g", 0.7427, 0, 0.5], ["Al", "1a", 0, 0, 0], ["P", "2d", "1/3", "2/3", 0.5]], "relaxed_in": "r²SCAN", "starting_structure": "a calculated one from the Alexandria database"}, "ground_state": {"method": "r²SCAN", "program": "our DFT code", "energy_above_hull_meV_per_atom": 84, "magnetic_order": "none"}, "notes_on_the_results": {"notes": ["Within 1.5 eV of the Fermi level the density of states, per eV and atom and averaged over about 0.1 eV, is highest (1.46) at −0.80 eV. It stays above half of that from −1.53 to −0.48 eV, which reaches beyond those 1.5 eV. Within 1.5 eV of the Fermi level it is lowest (0.23) at the Fermi level."]}, "run_times": {"this_property": ["Our DFT code, r²SCAN single point with density of states (9 atoms, 324 k-points, 2,057-point k-mesh for the density of states): 46 s on 16 vCPUs (Intel Xeon)."]}}